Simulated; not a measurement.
{"formula": "Na2BeGeAs2", "space_group": "P3m1", "property": "band gap", "method": {"name": "HSE06, without phonons or spin–orbit coupling, but for the values that name the coupling", "program": "dft", "known_error": "In our tests on 150 semiconductors to which it gave 1 to 4 eV, HSE06 missed the measured gap by 0.3 eV on average, and was up to about 1 eV too narrow in ionic ones."}, "notes": ["HSE06's band edges were sought on its k-mesh, at points where the ground state's bands lie at or near their edges, and where its own levels pointed to a narrower gap. So a place that symmetry doesn't fix is usually taken from those bands, and is only rough.", "In our tests on 16 gaps under 4 eV, HSE06 with the coupling was 0.2 eV narrower than measured on average, and it can be 1 eV narrower in an ionic crystal.", "Coordinates of k are in the reciprocal axes of the conventional cell."], "values": {"band_gap_eV": 1.57, "gap_type": "indirect", "valence_top_at": "near k = (0.15, 0.12, 0.5)", "conduction_bottom_at": "L", "least_direct_gap_eV": 1.76, "least_direct_gap_at": "A", "band_gap_with_spin_orbit_eV": 1.52}, "structure": {"cell": {"a": 3.793, "c": 10.25}, "sites": [["Na", "1a", 0, 0, 0], ["Na", "1a", 0, 0, 0.4392], ["Be", "1b", "1/3", "2/3", 0.2179], ["Ge", "1c", "2/3", "1/3", 0.6711], ["As", "1b", "1/3", "2/3", 0.791], ["As", "1c", "2/3", "1/3", 0.2192]], "relaxed_in": "r²SCAN", "starting_structure": "a calculated one from the Open Quantum Materials Database"}, "ground_state": {"method": "r²SCAN", "program": "dft", "energy_above_hull_meV_per_atom": 17, "band_gap_eV": 1.36, "magnetic_order": "none"}, "notes_on_the_results": {"notes": ["The gap with spin–orbit coupling is HSE06's, less the 0.05 eV that the coupling takes from the gap in r²SCAN on this structure."]}, "run_times": {"this_property": ["HSE06 single point with band energies (6 atoms, 144 k-points, bands at 6 k-points): 33 s on 16 vCPUs (Intel Xeon).", "r²SCAN+SOC single point with band energies (6 atoms, 72 k-points, with a search for the band edges over many further k-points): 12 s on 16 vCPUs (Intel Xeon).", "Together these used 12 vCPU-minutes.", "Of these, the runs added for a study of the band edges with spin–orbit coupling (methods run: r²SCAN+SOC) used 3.2 vCPU-minutes.", "A calculation may also rest on runs that weren't added for it."]}}